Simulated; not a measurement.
{"formula": "MgZn2CrN4", "space_group": "Pmn2_1", "property": "lattice thermal conductivity", "of": {"temperature_K": 600}, "method": {"name": "the phonons' Boltzmann equation with three-phonon, four-phonon and isotope scattering, and wave-like tunnelling between branches, on forces from r²SCAN", "program": "The DFT code, phono3py 4.13 and FourPhonon 1.3, with our own scripts for the force constants", "known_error": "In our test of r²SCAN near 300 K on 44 crystals that are bonded in three dimensions, it lay typically 13% above single crystals' measured values and 50% above polycrystals', and one in ten was off by a factor of 2."}, "notes": ["Mg and Zn are ordered here on sites with like surroundings, over which a real sample may mix them at random. The conductivity is the ordered model's. Scattering by disorder is left out, so the disordered alloy's may be several times lower, above all where it mixes unlike masses.", "The conductivity is a mean over directions, for the perfect lattice as it is at 0 K, whether or not that survives to this temperature.", "The force constants were fitted to the forces in 86 randomly displaced supercells, with Born charges found by perturbation theory with r²SCAN.", "The strongest bonds set the cubic forces' share, which says little of a loosely held atom.", "The carriers' medians are weighted by the heat that each mode carries, and that of the free path needn't be the product of the other two. These medians follow whichever modes still carry the heat, so more scattering can raise them.", "Branches are counted from the lowest at each wavevector.", "The phonons' mesh has 441 wavevectors, and a listed mode's share of the heat is that of all its equivalent wavevectors together. The modes nearest Γ also stand for the longer waves that the mesh misses, so their shares, and those of the lowest frequencies, depend on the mesh.", "Tunnelling between branches is in the conductivity, and is left out of the shares of the heat and of the medians.", "Wavevectors q are in the reciprocal axes of the conventional cell.", "The remaining notes are on the crystal's structure and ground state.", "The gap in r²SCAN is typically 20 to 30% too narrow, by our tests."], "values": {"conductivity_W_per_m_K": 11, "conductivity_by_axis_W_per_m_K": {"a": 12, "b": 10, "c": 11}, "isotopically_pure_conductivity_W_per_m_K": 11, "conductivity_in_100_nm_grains_W_per_m_K": 5.7, "conductivity_by_axis_within_one_100_nm_grain_W_per_m_K": {"a": 6.3, "b": 5.0, "c": 5.7}, "frequency_below_which_heat_is_carried_in_100_nm_grains_cm-1": {"50%": 82, "90%": 208}, "percent_of_heat_by_the_lowest_three_branches_in_100_nm_grains": 75, "lattice_thermal_diffusivity_mm2_per_s": 3.3, "isochoric_heat_capacity_MJ_per_m3_K": 3.27, "heat_carriers": {"median_free_path_nm": 93, "median_speed_km_per_s": 3.5, "median_lifetime_ps": 25, "percent_of_heat_capacity_that_carries_half_the_heat": 0.45}, "frequency_below_which_heat_is_carried_cm-1": {"50%": 61, "90%": 123}, "percent_of_heat_by_frequency_cm-1": {"0 to 25": 3, "25 to 50": 32, "50 to 75": 29, "75 to 100": 18, "100 to 125": 8, "125 to 150": 2, "150 to 175": 1, "175 to 200": 1, "200 to 225": 1, "over 225": 4}, "percent_of_heat_by_branch": {"1": 35, "2": 32, "3": 20, "4": 3, "5": 1, "6": 1, "7 to 48": 9}, "modes_that_carry_the_most_heat": [{"branch": 2, "at": "q = (1/7, 0, 0)", "equivalent_wavevectors": 2, "frequency_cm-1": 29, "speed_km_per_s": 3.9, "lifetime_ps": 140, "percent_of_heat": 3.5}, {"branch": 3, "at": "q = (0, 0, 1/9)", "equivalent_wavevectors": 2, "frequency_cm-1": 54, "speed_km_per_s": 7.4, "lifetime_ps": 37, "percent_of_heat": 3.3}, {"branch": 3, "at": "q = (0, 1/7, 0)", "equivalent_wavevectors": 2, "frequency_cm-1": 61, "speed_km_per_s": 6.8, "lifetime_ps": 32, "percent_of_heat": 3.1}, {"branch": 3, "at": "q = (1/7, 0, 0)", "equivalent_wavevectors": 2, "frequency_cm-1": 52, "speed_km_per_s": 6.7, "lifetime_ps": 40, "percent_of_heat": 3.0}, {"branch": 1, "at": "q = (0, 1/7, 0)", "equivalent_wavevectors": 2, "frequency_cm-1": 31, "speed_km_per_s": 3.5, "lifetime_ps": 110, "percent_of_heat": 2.8}, {"branch": 1, "at": "q = (0, 0, 1/9)", "equivalent_wavevectors": 2, "frequency_cm-1": 24, "speed_km_per_s": 3.4, "lifetime_ps": 150, "percent_of_heat": 2.7}, {"branch": 1, "at": "q = (1/7, 1/7, 1/9)", "equivalent_wavevectors": 8, "frequency_cm-1": 46, "speed_km_per_s": 3.5, "lifetime_ps": 40, "percent_of_heat": 2.7}, {"branch": 2, "at": "q = (1/7, 1/7, 0)", "equivalent_wavevectors": 4, "frequency_cm-1": 42, "speed_km_per_s": 3.5, "lifetime_ps": 66, "percent_of_heat": 2.6}], "heat_capacity_weighted_anharmonic_linewidth_percent_of_frequency": 2.7, "cubic_forces_at_classical_thermal_displacements_percent_of_harmonic": 22, "four_phonon_percent_of_heat_carrying_phonons_scattering": 10, "tunnelling_percent_of_conductivity": 4}, "structure": {"cell": {"a": 6.428, "b": 5.511, "c": 5.2}, "sites": [["Mg", "2a", 0, 0.1554, 0], ["Zn", "4b", 0.2466, 0.3306, 0.4927], ["Cr", "2a", 0, 0.8231, 0.4938], ["N", "2a", 0, 0.1247, 0.5963], ["N", "2a", 0, 0.8127, 0.1623], ["N", "4b", 0.223, 0.6769, 0.6069]], "relaxed_in": "r²SCAN", "starting_structure": "a calculated one from the Alexandria database"}, "ground_state": {"method": "r²SCAN", "program": "dft", "energy_above_hull_meV_per_atom": 0, "magnetic_order": "none"}, "notes_on_the_results": {"notes": ["The conductivity would be 11% higher without four-phonon scattering, and unchanged in the relaxation-time approximation.", "Our own correction for the longest sound waves, which phono3py's mesh samples poorly, gives 18% of the conductivity.", "The grains' walls are taken to scatter every phonon. The conductivity in grains includes 0.42 W/(m K) of tunnelling, which was calculated again with the walls' scattering added to the modes' widths. The values by axis within one grain include tunnelling.", "Tunnelling isn't calculated again for the mean values without four-phonon scattering and with one isotope of each element, but is held at 0.42 W/(m K).", "By the fitted force constants, the lowest optical mode at Γ is 107 cm⁻¹, moving the atoms mostly along a, with 90% of its kinetic energy on Zn and 10% on N; and the lowest mode of the waves that double the cell, at q = (0, 1/2, 0), is 83 cm⁻¹, moving the atoms mostly along a, with 62% of its kinetic energy on Zn, 17% on N and 14% on Cr. A mode can be low because its atoms are heavy, so these shares needn't show which atom is held most loosely.", "A separate calculation of its harmonic spectrum, by frozen waves, found no imaginary mode at its own wavevectors."]}, "run_times": {"this_property": ["Drawing of randomly displaced supercells: 3 s on 4 vCPUs (AMD EPYC).", "r²SCAN single point, 90 runs: from 6 s (48 atoms, 12 k-points) to 34 s (80 atoms, 18 k-points) on 16 vCPUs, summing to 22 min.", "r²SCAN DFPT permittivity and Born charges with their ground state (16 atoms, 96 k-points, further k-points of its own for the field's response): 17 s on 16 vCPUs (AMD EPYC).", "phono3py and FourPhonon, phonon Boltzmann transport with three-phonon scattering and randomly sampled four-phonon processes, after a fit of force constants to given forces (16 atoms, 441 three-phonon q-points): 2.6 min on 16 vCPUs (Intel Xeon).", "Together these used 6.6 vCPU-hours."]}}